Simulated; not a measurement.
{"formula": "Fe2Pt3Cu2", "space_group": "Cmmm", "property": "orbital make-up of the electronic states", "method": {"name": "r²SCAN, with Löwdin's projections of the states", "program": "our DFT code", "known_error": "In our tests on 61 crystals, our DFT code and VASP agreed within 0.05 eV on a centre and 1 point on a share nine times in ten, but another choice of orbitals often changes a share by 10 to 60% of itself, and typically moves a centre by 0.1 eV, or by 0.3 for an early metal's d and 0.7 for a metal's p."}, "notes": ["Our DFT code projects the states on free atoms' orbitals, made orthogonal by Löwdin's method, and our own script averages over energy, so counts and shares are approximate.", "A shell's centre is the mean energy of the middle 80% of its filled states, over all its element's atoms, and its marks are the means around their 10% and 90% points. Its count includes its share of the bonds, so a formally empty shell has one too.", "Energies are from the Fermi level, and states are counted down to −12 eV. A shell may have gaps between its marks, so its centre is a mean and needn't be a level. Weight in a distant band can pull a mark far out, and the centre too.", "Densities of states are of both spins, and are converged to about 5%, except beside narrow peaks and in dips. Those at the Fermi level are averaged over about 0.1 eV, so beside a steep edge they take in its tail.", "The rest of the states lies in shells that aren't named, such as most elements' outer s, or in no orbital, as between the atoms. Most metals' empty p shells aren't projected on, so their neighbours' counts and shares take in part of that weight.", "These states are calculated without spin–orbit coupling, which would split Pt 5d.", "The remaining notes are on the crystal's structure and ground state.", "r²SCAN puts the magnetic metals Cr, Fe and Co too low in energy beside many of their compounds, so one that has been made can seem unstable, most of all where that element is among its competing phases.", "r²SCAN can give a metal moments that are too large, or that the real one lacks, and can choose the wrong order."], "values": {"filled_shells": {"Fe 3d": {"electrons_per_atom": 6.5, "centre_eV": -3.31, "lower_mark_eV": -5.5, "upper_mark_eV": -0.8}, "Pt 5d": {"electrons_per_atom": 9.1, "centre_eV": -3.56, "lower_mark_eV": -5.9, "upper_mark_eV": -1.1}, "Cu 3d": {"electrons_per_atom": 9.8, "centre_eV": -2.66, "lower_mark_eV": -4.5, "upper_mark_eV": -1.2}}, "states_at_the_fermi_level_per_eV_per_atom": 0.55, "mean_states_per_eV_per_atom_in_ranges_from_the_fermi_level": {"−1.5 to 0 eV": 1.08, "−0.3 to 0 eV": 0.65, "0 to 0.3 eV": 0.48, "0 to 1.5 eV": 0.6}, "shares_at_the_fermi_level_percent": {"Fe 3d": 44, "Pt 5d": 24, "Cu 3d": 9, "the rest": 24}, "states_at_the_fermi_level_per_eV_per_atom_of_its_element": {"Fe 3d": 0.83, "Pt 5d": 0.31, "Cu 3d": 0.16}}, "structure": {"cell": {"a": 3.883, "b": 17.946, "c": 2.715}, "sites": [["Fe", "4i", 0, 0.0726, 0], ["Pt", "2c", 0.5, 0, 0.5], ["Pt", "4j", 0, 0.3495, 0.5], ["Cu", "4i", 0, 0.2138, 0]], "relaxed_in": "r²SCAN", "starting_structure": "a calculated one from the Alexandria database"}, "ground_state": {"method": "r²SCAN", "program": "our DFT code", "energy_above_hull_meV_per_atom": 90, "magnetic_order": "ferromagnetic"}, "notes_on_the_results": {"notes": ["Within 1.5 eV of the Fermi level the density of states, per eV and atom and averaged over about 0.1 eV, is highest (1.72) at the lower end of that range. Within 1.5 eV of the Fermi level it is lowest (0.47) at +0.20 eV."]}, "run_times": {"this_property": ["Our DFT code, r²SCAN single point with density of states (7 atoms, 1,053 k-points, 6,936-point k-mesh for the density of states, spin-polarised): 2.5 min on 16 vCPUs (Intel Xeon)."]}}